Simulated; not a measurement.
{"formula": "Mg3Zn2Ga9", "space_group": "Immm", "property": "relaxed structure and formation energy", "method": {"name": "r²SCAN", "program": "dft", "known_error": "On alloys and other crystals with few anions or none in our tests, it missed measured formation enthalpies by 0.05 eV per atom and volumes by 1.5% on average. Its competing phases and elements may have used any of our builds. Put on one zero, their energies agreed within 0.13 meV per atom in nine of ten, but about one magnetic run in fifty ended in another state."}, "notes": ["The hull is built from a list of measured and predicted phases of these elements, in the same method. Most of those were relaxed by a learned potential and then loosely by DFT, which in a few left the potential's cell as it was.", "The states at the Fermi level are averaged over about 0.1 eV.", "A label such as Mg1 counts that element's sites, in the structure's order.", "The formation energy is relative to hcp Mg, hcp Zn and α-Ga.", "Our list of phases has no other structure of this formula, so none was compared."], "structure": {"cell": {"a": 4.07, "b": 10.196, "c": 11.987}, "sites": [["Mg", "2a", 0, 0, 0], ["Mg", "4i", 0, 0, 0.3049], ["Zn", "4h", 0, 0.1871, 0.5], ["Ga", "2d", 0.5, 0, 0.5], ["Ga", "8l", 0, 0.2889, 0.1454], ["Ga", "8l", 0, 0.3762, 0.3496]], "relaxed_in": "r²SCAN", "before_relaxation": {"source": "a calculated one from the Alexandria database", "space_group": "Immm", "cell": {"a": 4.268, "b": 10.437, "c": 11.726}, "sites": [["Mg", "2a", 0, 0, 0], ["Mg", "4i", 0, 0, 0.2934], ["Zn", "4h", 0, 0.1696, 0.5], ["Ga", "2d", 0.5, 0, 0.5], ["Ga", "8l", 0, 0.2843, 0.1461], ["Ga", "8l", 0, 0.3739, 0.3594]]}}, "values": {"formation_energy_eV_per_atom": -0.041, "energy_above_hull_meV_per_atom": 64, "cohesive_energy_eV_per_atom": 2.44, "band_gap_eV": 0.0, "states_at_fermi_level_per_eV_per_atom": 0.32, "unenhanced_sommerfeld_coefficient_mJ_per_K2_per_mol_of_atoms": 0.74, "density_g_per_cm3": 5.55, "volume_Å3_per_atom": 17.77, "magnetic_order": "none", "dimensions_of_bonding": 3, "is_polar": false, "nearest_neighbours_Å": {"Ga–Ga": 2.52, "Zn–Ga": 2.64, "Mg–Ga": 3.0, "Mg–Zn": 3.02}, "neighbours": {"Mg1": "12 Ga (8 at 3.00 and 4 at 3.42 Å) and 2 Mg at 3.65 Å", "Mg2": "2 Zn at 3.02 Å, 12 Ga (10 at 3.02 to 3.10 and 2 at 3.51 Å) and 1 Mg at 3.65 Å", "Zn": "8 Ga (2 at 2.64, 4 at 2.69 and 2 at 2.79 Å) and 2 Mg at 3.02 Å", "Ga1": "4 Ga at 2.77 Å, 4 Zn at 2.79 Å and 4 Mg at 3.10 Å [cuboctahedron]", "Ga2": "4 Ga (1 at 2.60, 2 at 2.64 and 1 at 2.77 Å), 2 Zn at 2.69 Å and 4 Mg (2 at 3.02, 1 at 3.42 and 1 at 3.51 Å) [3 more Ga at 3.33 to 3.49 Å]", "Ga3": "4 Ga (1 at 2.52, 1 at 2.60 and 2 at 2.64 Å), 1 Zn at 2.64 Å and 4 Mg (2 at 3.00 and 2 at 3.03 Å)"}, "shortest_distances_of_other_pairs_Å": {"Zn–Zn": 3.82}, "lowest_mixture_of_other_formulas": [{"formula": "Mg2Ga5", "space_group": "I4/mmm", "share_of_atoms": 0.659, "formation_energy_eV_per_atom": -0.137, "structure_is_from": "the Materials Project"}, {"formula": "Ga", "share_of_atoms": 0.172}, {"formula": "Mg2Zn11", "space_group": "Pm-3", "share_of_atoms": 0.169, "formation_energy_eV_per_atom": -0.084, "structure_is_from": "the Materials Project"}], "energy_above_that_mixture_meV_per_atom": 64}, "notes_on_the_results": {"notes": ["DFT reaches this structure both by itself and after a learned potential has taken the relaxation's first steps. No distortion of lower symmetry was looked for, except any that an order of spins or orbitals brings, so the crystal may be unstable against one.", "The relaxed crystal is itself among the listed phases, one from Alexandria.", "No moments survive from a start with parallel spins."]}, "run_times": {"relaxation_and_ground_state": ["The learned potential PET-MAD, first guess at the structure, which DFT may not use (14 atoms): 16 s on 4 vCPUs (AMD EPYC).", "r²SCAN single point, 4 runs (14 atoms): from 12 s (135 k-points, light settings) to 20 s (40 k-points, spin-polarised) on 4 vCPUs (AMD EPYC), summing to 67 s.", "r²SCAN single point (14 atoms, 375 k-points): 10 s on 16 vCPUs (AMD EPYC).", "r²SCAN relaxation, 3 runs (14 atoms): from 11 s (81 k-points, 7 steps) to 17 s (375 k-points, 5 steps) on 16 vCPUs (AMD EPYC), summing to 43 s.", "r²SCAN single point with band energies (14 atoms, 192 k-points, bands at 166 k-points): 20 s on 16 vCPUs (AMD EPYC).", "Together these used 25 vCPU-minutes."]}}